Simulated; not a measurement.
{"formula": "Ca2AgGaF8", "space_group": "Cmmm", "property": "Bader charges", "method": {"name": "r²SCAN, with Bader's analysis of the density", "program": "our DFT code", "known_error": "In our tests on over 100 crystals, our DFT code's and VASP's mean charges of an element differed by 0.01 e in the median, and by about 0.3 e at most, in perchlorates, where our DFT code's match a calculation with all the electrons."}, "notes": ["A Bader charge is not an oxidation state: in a salt it's usually smaller, and in an alloy it also counts how the atoms share the space.", "Our own script averages the atoms' charges, and gives any maximum of the density on a bond between two like atoms of a non-metal or metalloid to those atoms.", "The remaining notes are on the crystal's structure and ground state.", "r²SCAN puts Cu's and Ag's filled d levels too high, so such a compound's gap is typically 1 to 2 eV too narrow, and can close."], "values": {"mean_charges_e": {"Ag": 0.77, "Ca": 1.7, "Ga": 2.21, "F": -0.8}, "mean_basin_volumes_Å3": {"Ag": 20.9, "Ca": 12.2, "Ga": 6.5, "F": 15.5}}, "structure": {"cell": {"a": 6.958, "b": 7.041, "c": 7.173}, "sites": [["Ag", "2a", 0, 0, 0], ["Ca", "4l", 0, 0.5, 0.2543], ["Ga", "2d", 0, 0, 0.5], ["F", "4g", 0.3158, 0, 0], ["F", "4h", 0.2787, 0, 0.5], ["F", "8n", 0, 0.1866, 0.3117]], "relaxed_in": "r²SCAN", "starting_structure": "a calculated one from the Alexandria database"}, "ground_state": {"method": "r²SCAN", "program": "our DFT code", "energy_above_hull_meV_per_atom": 51, "magnetic_order": "none"}, "run_times": {"this_property": ["Our DFT code, r²SCAN single point with Bader charges (12 atoms, 216 k-points): 14 s on 4 vCPUs (AMD EPYC)."]}}